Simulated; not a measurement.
{"formula": "C13H13N5S", "space_group": "P-1", "property": "electric field gradients and quadrupole couplings", "method": {"name": "r²SCAN+rVV10", "program": "dft", "known_error": "In our tests on 74 crystals, 83 quadrupole couplings of various elements lay typically 10% from the measured ones, and within 25% four times in five, though small ones can be far off."}, "notes": ["The gradients are for atoms at rest. Vzz is the tensor's principal value of largest size. A coupling is the size of eQVzz/h, for the isotope's tabulated quadrupole moment Q (Stone, IAEA, INDC(NDS)-0833, 2021). A site's number counts its element's sites in the structure's order.", "Our tests had no ²H, and no ¹⁴N in a molecule. Where water or a CH₃, NH₃ or NH₄ group turns, a measured coupling is an average, and can be far smaller.", "The remaining notes are on the crystal's structure and ground state.", "In a crystal of molecules, the gap in r²SCAN+rVV10 was typically 35 to 45% narrower than by G₀W₀ in our tests."], "structure": {"cell": {"a": 7.452, "b": 7.724, "c": 11.913, "alpha": 76.22, "beta": 75.11, "gamma": 79.78}, "sites": [["C", "2i", 0.0509, 0.0681, 0.1654], ["C", "2i", 0.0582, 0.1503, 0.2564], ["C", "2i", 0.1032, 0.16, 0.0497], ["C", "2i", 0.1179, 0.3176, 0.2287], ["C", "2i", 0.174, 0.3965, 0.1085], ["C", "2i", 0.193, 0.2911, 0.536], ["C", "2i", 0.2047, 0.3101, 0.6515], ["C", "2i", 0.3042, 0.7281, 0.3527], ["C", "2i", 0.3127, 0.6517, 0.9677], ["C", "2i", 0.3775, 0.6776, 0.7593], ["C", "2i", 0.3836, 0.8153, 0.951], ["C", "2i", 0.4429, 0.8393, 0.7395], ["C", "2i", 0.4457, 0.9087, 0.8377], ["H", "2i", 0.0052, 0.9367, 0.1846], ["H", "2i", 0.0176, 0.0839, 0.3485], ["H", "2i", 0.0467, 0.3139, 0.5293], ["H", "2i", 0.0988, 0.1057, 0.9746], ["H", "2i", 0.1247, 0.3873, 0.296], ["H", "2i", 0.2508, 0.1554, 0.5224], ["H", "2i", 0.2726, 0.3878, 0.4677], ["H", "2i", 0.2597, 0.6114, 0.1479], ["H", "2i", 0.2598, 0.4671, 0.888], ["H", "2i", 0.3705, 0.6118, 0.6901], ["H", "2i", 0.3845, 0.8637, 0.0289], ["H", "2i", 0.4932, 0.9114, 0.6502], ["H", "2i", 0.497, 0.0369, 0.8233], ["N", "2i", 0.1651, 0.3203, 0.0211], ["N", "2i", 0.2106, 0.3248, 0.7447], ["N", "2i", 0.2455, 0.5595, 0.0781], ["N", "2i", 0.3029, 0.6821, 0.2656], ["N", "2i", 0.3135, 0.5889, 0.8708], ["S", "2i", 0.302, 0.7894, 0.4747]], "relaxed_in": "r²SCAN+rVV10", "starting_structure": "a measured one from the Crystallography Open Database"}, "values": {"sites": {"C1": {"Vzz_1e21_V_per_m2": 2.65, "asymmetry": 0.05}, "C2": {"Vzz_1e21_V_per_m2": 3.86, "asymmetry": 0.01}, "C3": {"Vzz_1e21_V_per_m2": 2.93, "asymmetry": 0.76}, "C4": {"Vzz_1e21_V_per_m2": 2.27, "asymmetry": 0.4}, "C5": {"Vzz_1e21_V_per_m2": -2.4, "asymmetry": 0.41}, "C6": {"Vzz_1e21_V_per_m2": 2.03, "asymmetry": 0.07}, "C7": {"Vzz_1e21_V_per_m2": -3.96, "asymmetry": 0.04}, "C8": {"Vzz_1e21_V_per_m2": -3.3, "asymmetry": 0.05}, "C9": {"Vzz_1e21_V_per_m2": -2.48, "asymmetry": 0.52}, "C10": {"Vzz_1e21_V_per_m2": -3.67, "asymmetry": 0.68}, "C11": {"Vzz_1e21_V_per_m2": 1.98, "asymmetry": 0.63}, "C12": {"Vzz_1e21_V_per_m2": 2.41, "asymmetry": 0.16}, "C13": {"Vzz_1e21_V_per_m2": 4.21, "asymmetry": 0.07}, "H1": {"Vzz_1e21_V_per_m2": 2.85, "asymmetry": 0.08, "isotope": "2H", "quadrupole_coupling_size_MHz": 0.197, "highest_NQR_line_MHz": 0.152}, "H2": {"Vzz_1e21_V_per_m2": 2.81, "asymmetry": 0.05, "isotope": "2H", "quadrupole_coupling_size_MHz": 0.194, "highest_NQR_line_MHz": 0.148}, "H3": {"Vzz_1e21_V_per_m2": 2.68, "asymmetry": 0.04, "isotope": "2H", "quadrupole_coupling_size_MHz": 0.185, "highest_NQR_line_MHz": 0.141}, "H4": {"Vzz_1e21_V_per_m2": 2.83, "asymmetry": 0.06, "isotope": "2H", "quadrupole_coupling_size_MHz": 0.196, "highest_NQR_line_MHz": 0.15}, "H5": {"Vzz_1e21_V_per_m2": 2.88, "asymmetry": 0.07, "isotope": "2H", "quadrupole_coupling_size_MHz": 0.199, "highest_NQR_line_MHz": 0.153}, "H6": {"Vzz_1e21_V_per_m2": 2.72, "asymmetry": 0.04, "isotope": "2H", "quadrupole_coupling_size_MHz": 0.188, "highest_NQR_line_MHz": 0.143}, "H7": {"Vzz_1e21_V_per_m2": 2.73, "asymmetry": 0.04, "isotope": "2H", "quadrupole_coupling_size_MHz": 0.189, "highest_NQR_line_MHz": 0.143}, "H8": {"Vzz_1e21_V_per_m2": 2.28, "asymmetry": 0.28, "isotope": "2H", "quadrupole_coupling_size_MHz": 0.158, "highest_NQR_line_MHz": 0.13}, "H9": {"Vzz_1e21_V_per_m2": 2.37, "asymmetry": 0.12, "isotope": "2H", "quadrupole_coupling_size_MHz": 0.164, "highest_NQR_line_MHz": 0.128}, "H10": {"Vzz_1e21_V_per_m2": 2.75, "asymmetry": 0.07, "isotope": "2H", "quadrupole_coupling_size_MHz": 0.19, "highest_NQR_line_MHz": 0.146}, "H11": {"Vzz_1e21_V_per_m2": 2.85, "asymmetry": 0.08, "isotope": "2H", "quadrupole_coupling_size_MHz": 0.197, "highest_NQR_line_MHz": 0.152}, "H12": {"Vzz_1e21_V_per_m2": 2.85, "asymmetry": 0.06, "isotope": "2H", "quadrupole_coupling_size_MHz": 0.197, "highest_NQR_line_MHz": 0.151}, "H13": {"Vzz_1e21_V_per_m2": 2.76, "asymmetry": 0.05, "isotope": "2H", "quadrupole_coupling_size_MHz": 0.191, "highest_NQR_line_MHz": 0.146}, "N1": {"Vzz_1e21_V_per_m2": -8.49, "asymmetry": 0.02, "Vzz_axis": "at 58° to its shortest bond (to C)", "isotope": "14N", "quadrupole_coupling_size_MHz": 4.19, "highest_NQR_line_MHz": 3.16}, "N2": {"Vzz_1e21_V_per_m2": -7.64, "asymmetry": 0.03, "Vzz_axis": "towards a neighbouring C", "isotope": "14N", "quadrupole_coupling_size_MHz": 3.77, "highest_NQR_line_MHz": 2.86}, "N3": {"Vzz_1e21_V_per_m2": -6.48, "asymmetry": 0.75, "Vzz_axis": "at 88° to the line to its nearest atom, an H", "isotope": "14N", "quadrupole_coupling_size_MHz": 3.2, "highest_NQR_line_MHz": 3.0}, "N4": {"Vzz_1e21_V_per_m2": -4.08, "asymmetry": 0.06, "Vzz_axis": "towards a neighbouring C", "isotope": "14N", "quadrupole_coupling_size_MHz": 2.01, "highest_NQR_line_MHz": 1.54}, "N5": {"Vzz_1e21_V_per_m2": 3.65, "asymmetry": 0.41, "Vzz_axis": "at 88° to the line to its nearest atom, an H", "isotope": "14N", "quadrupole_coupling_size_MHz": 1.8, "highest_NQR_line_MHz": 1.54}, "S": {"Vzz_1e21_V_per_m2": 21.3, "asymmetry": 0.03, "isotope": "33S", "quadrupole_coupling_size_MHz": 35.7, "highest_NQR_line_MHz": 17.9}}}, "ground_state": {"method": "r²SCAN+rVV10", "program": "dft", "energy_above_hull_meV_per_atom": 201, "magnetic_order": "none"}, "notes_on_the_results": {"notes": ["By Löwdin's projections, N1's p orbital along the axis of Vzz holds 1.57 electrons, and the two across it 1.19 each on average; N2's p orbital along the axis of Vzz holds 1.49 electrons, and the two across it 1.13 each on average; N3's p orbital along the axis of Vzz holds 1.56 electrons, and the two across it 1.25 each on average. These counts move charge from anions to cations, so they compare only between sites with like neighbours, and to about 0.03 electron. In our tests such counts followed large changes of a gradient, but not always those of about 10%."]}, "run_times": {"this_property": ["r²SCAN+rVV10 single point with electric field gradients (64 atoms, 75 k-points): 28 s on 16 vCPUs (AMD EPYC).", "r²SCAN+rVV10 single point (64 atoms, 75 k-points): 42 s on 16 vCPUs (AMD EPYC).", "Together these used 19 vCPU-minutes."]}}